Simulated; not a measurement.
{"formula": "BaBiCuSe3", "space_group": "P2_1/m", "property": "electronic permittivity and Born charges", "method": {"name": "HSE06 perturbation theory, with the ions held, on the structure from r²SCAN+rVV10", "program": "dft", "known_error": "In our tests of HSE06 on 19 crystals without moments, the electronic permittivity was typically 2% from the measured one, and at worst 35% too low."}, "notes": ["The structure's stability wasn't tested in HSE06.", "The remaining notes are on the crystal's structure and ground state.", "The ground state's two gaps alone don't show whether spin–orbit coupling has inverted the bands.", "r²SCAN+rVV10 puts Cu's and Ag's filled d levels too high, so such a compound's gap is typically 0.6 to 1.1 eV too narrow, and can close.", "With spin–orbit coupling a gap in r²SCAN+rVV10 is usually too narrow, unless the bands are inverted, so it needn't be nearer the real one than the gap without."], "caution": "Some of these results are doubtful; see the notes after them.", "structure": {"cell": {"a": 8.942, "b": 4.189, "c": 9.164, "beta": 104.28}, "sites": [["Ba", "2e", 0.1844, 0.25, 0.2452], ["Bi", "2e", 0.6685, 0.25, 0.1574], ["Cu", "2e", 0.0721, 0.25, 0.5795], ["Se", "2e", 0.1084, 0.25, 0.8645], ["Se", "2e", 0.5568, 0.25, 0.8248], ["Se", "2e", 0.7912, 0.25, 0.4789]], "relaxed_in": "r²SCAN+rVV10", "starting_structure": "a calculated one from the Alexandria database"}, "values": {"electronic_permittivity": null, "refractive_index": null, "principal_refractive_indices": null, "birefringence": null, "reflectance_below_the_gap": null, "electronic_polarisability_Å3_per_formula_unit": null, "electronic_permittivity_tensor": null, "born_charges_e": null}, "ground_state": {"method": "r²SCAN+rVV10", "program": "dft", "energy_above_hull_meV_per_atom": 14, "magnetic_order": "none"}, "notes_on_the_results": {"notes": ["Those differ slightly, which adds to the error of any difference between the runs, and can by itself fail a check.", "The numbers that follow are only as calculated, and are too unsure to count as results. The response to a field didn't converge with the k-points of our usual mesh, and no finer one was run.", "Electronic permittivity ε∞, with the ions held: 8.93 along b, and from 6.49 to 8.66 in the plane of a and c, with a mean of 8.03. Well below the gap and above the vibrations, the mean gives a refractive index of 2.833, and the birefringence is 0.440.", "Born charges in e, as means over directions: Ba +3.07 (principal values +2.48, +2.67 and +4.07), Bi +5.10 (principal values +2.62, +6.17 and +6.51), Cu +0.80 (principal values +0.27, +1.03 and +1.09), Se1 −3.22 (principal values −4.12, −3.39 and −2.16), Se2 −3.20 (principal values −3.88, −3.32 and −2.40), Se3 −2.55 (principal values −4.07, −2.27 and −1.30).", "Where the gap without exact exchange is narrow or closed, as it is here, HSE06's electronic permittivity can be far off.", "Spin–orbit coupling more than halves the gap in r²SCAN+rVV10, so these values, which leave it out, may be far off.", "The remaining notes are on the crystal's structure and ground state.", "The crystal lies 14 meV per atom above another structure of this formula, one built by analogy with a form of BaLaCuSe₃, in space group Pnma."]}, "run_times": {"this_property": ["HSE06 single point (12 atoms, 24 k-points): 22 s on 16 vCPUs (Intel Xeon).", "HSE06 DFPT permittivity and Born charges with their ground state (12 atoms, 24 k-points): 15 min on 32 vCPUs (Intel Xeon).", "r²SCAN DFPT permittivity and Born charges with their ground state (12 atoms, 24 k-points): 2.0 min on 16 vCPUs (Intel Xeon).", "r²SCAN DFPT permittivity and Born charges with their ground state (12 atoms, 72 k-points, 275-point k-mesh for the density and further k-points of its own for the field's response): 5.5 min on 16 vCPUs (Intel Xeon).", "Together these used 10 vCPU-hours."]}}